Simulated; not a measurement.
{"reaction": "GaCl2(NHEt) → GaHCl2 + HN=CHMe", "what": "β-Hydride elimination from NHEt in dichloro(ethylamido)gallium, in the gas", "ligands": {"NHEt": "ethylamido"}, "about": "Each species is calculated as one uncharged molecule in vacuum, in its lowest form found, whatever its form in a real solid, liquid or vapour. Molecules are chosen to fill series, and some have never been made.", "series": ["β-Hydride elimination from NHEt in MCl2(NHEt), in the gas", "β-Hydride elimination from X in GaCl2X, in the gas"], "method": {"program": "The DFT code, in Gaussian basis sets, with all electrons and scalar relativity (X2C).", "structures": "Shapes, conformers and spins were searched with the learned potential OrbMol-v2. The lowest few of each spin were then relaxed in PBE0-D3(BJ), which also gave the harmonic vibrations. That used x2c-TZVPPall on C and H, and the energies' basis on other atoms.", "energies": "Single points on those structures, each with a search for lower electronic states, in x2c-TZVPPall (quadruple zeta from K on) with added diffuse functions, and with no counterpoise correction. Open shells are unrestricted, and so is a singlet where that lowers it. Each species has the spin that is lowest in ωB97M-V, which is the main method. ωB97M(2) is a double hybrid.", "CCSD(T)": "On restricted Hartree–Fock orbitals, in x2c-TZVPPall, plus MP2's change on going to x2c-QZVPPall with added diffuse functions. Hf to Hg instead have cc-pwCVTZ-PP and cc-pwCVQZ-PP, with core potentials. The valence is correlated, with any shells just under it, and the rest is frozen. It isn't extrapolated to a complete basis.", "thermal_terms": "An ideal gas at 1 bar, of rigid rotors with PBE0-D3(BJ)'s unscaled harmonic vibrations. The entropy of modes under about 100 cm⁻¹ is damped by Grimme's formula. Only one conformer counts, so entropies and free energies of floppy molecules are rough. All the methods share these terms, and the spin–orbit shift.", "charges_and_bond_orders": "Intrinsic charges and spin populations come from the DFT code's own form of intrinsic atomic orbitals, and bond orders are Wiberg–Mayer indices in similar orbitals.", "spin_orbit_coupling": "Only degenerate radicals' first-order lowering is counted, from their PBE0 orbitals, or for a free atom from the DFT code's built-in PBE atom."}, "check_against_measurements": "This kind of step is unchecked, as the check had no such case. On 16 measured enthalpies of reductive elimination (of H2, CH4, SiH4 or a halogen, mostly from groups 13 and 14), ωB97M-V is off by a mean of 11 kJ/mol (3.7%), and passes the marks that were set beforehand.", "check_of_the_search": "Of 139 random reactions that were searched again, with 2.5 times the effort and other random starts, 0 of 263 species and 2 of 32 saddles came out over 4 kJ/mol lower. The largest fall in a barrier was 41 kJ/mol (13%). The reaction enthalpies moved by a mean of 0.1 kJ/mol (0.04%). That leaves out 1 whose repeat hadn't ended.", "products_less_reactants": {"enthalpy_at_298_K_kJ_per_mol": {"ωB97M-V": 121.5, "PBE0-D3(BJ)": 132.4, "r²SCAN-D4": 126.1, "ωB97M(2)": 127.6, "CCSD(T)": 127.6}, "agreement": "The 5 values agree on its sign. They span 11 kJ/mol, or 9% of ωB97M-V's.", "its_parts_kJ_per_mol": {"ωB97M-V electronic energy": 139.8, "spin–orbit shift": 0.0, "PBE0-D3(BJ) zero-point energy": -19.1, "heating to 298 K": 0.8}, "PBE0-D3(BJ)_entropy_at_298_K_J_per_mol_K": 158, "ωB97M-V_Gibbs_energy_at_1_bar_kJ_per_mol": {"298 K": 74, "500 K": 40, "700 K": 6}, "D3(BJ)_dispersion's_part_of_PBE0's_value_kJ_per_mol": 9.4}, "barrier": {"path": "One step, in the reactant's spin, in which a hydrogen moves from the ligand's β carbon to the centre, through a four-membered ring. No other mechanism was searched, and one may be faster.", "search": "It's the lowest found in 16 tries with the learned potential OrbMol-v2, refined in PBE0-D3(BJ). It was followed downhill to both sides in PBE0-D3(BJ) too.", "check_against_measurements": "This reaction counts as unchecked, as the check had too few cases like it. A check on 9 measured activation energies (of β-hydride elimination from alkyls of B, Al and Ga, and of the decay of SiH4, Si2H6 and GeH4) missed its marks, as only 5 gave a saddle in PBE0. With ωB97M-V added for such saddles, 9 of the same cases give one, and ωB97M-V is off by a mean of 10 kJ/mol (6.3%), and most on Si2H6, whose saddle lies under its products. Its changes between like molecules are 83% off, and too few are clear for a verdict.", "from_the_separate_reactants_to_the_saddle_without_tunnelling": {"enthalpy_at_298_K_kJ_per_mol": {"ωB97M-V": 161.3, "PBE0-D3(BJ)": 156.1, "r²SCAN-D4": 145.3, "ωB97M(2)": 164.4, "CCSD(T)": 163.9}, "agreement": "The 5 values agree on its sign. They span 19 kJ/mol, or 12% of ωB97M-V's.", "its_parts_kJ_per_mol": {"ωB97M-V electronic energy": 176.7, "spin–orbit shift": 0.0, "PBE0-D3(BJ) zero-point energy": -13.6, "heating to 298 K": -1.8}, "PBE0-D3(BJ)_entropy_at_298_K_J_per_mol_K": -15, "ωB97M-V_Gibbs_energy_at_1_bar_kJ_per_mol": {"298 K": 166, "500 K": 168, "700 K": 169}, "D3(BJ)_dispersion's_part_of_PBE0's_value_kJ_per_mol": -2.1}, "saddle_in_PBE0-D3(BJ)": {"imaginary_wavenumber_cm⁻¹": 740, "breaking": [{"bond": "C–H", "length_Å": 1.652, "order": 0.32}, {"bond": "Ga–N", "length_Å": 1.965, "order": 0.54}], "forming": [{"bond": "Ga–H", "length_Å": 1.696, "order": 0.47}], "moving_hydrogen's_intrinsic_charge_e": -0.13, "centre's_intrinsic_charge_e": 0.8, "atoms_Å": "Ga 0.000 0.000 0.000; Cl 0.899 1.689 0.947; Cl -1.518 0.165 -1.479; C 1.910 -2.616 1.199; C 0.640 -2.087 0.631; N -0.261 -1.393 1.362; H 1.651 -3.475 1.826; H 2.405 -1.872 1.824; H 2.592 -2.953 0.421; H 1.246 -1.040 -0.494; H 0.217 -2.657 -0.194; H 0.149 -1.066 2.232"}}, "rates": {"method": "Transition-state theory for this one path, with no tunnelling or recrossing. It's capped where the step or its reverse would outrun the collisions of hard spheres 5 Å across. It's the forward rate alone, in the high-pressure limit, so a small molecule at a reactor's pressure can be far slower, and a surface far faster. The rates aren't checked against measurements, and an error of 10 kJ/mol changes one 8-fold at 300 °C. The methods share their entropies, whose error can be tenfold too, and isn't in the spread.", "200 °C": {"log10_of_the_rate_per_s": {"ωB97M-V": -5.5, "PBE0-D3(BJ)": -4.9, "r²SCAN-D4": -3.7, "ωB97M(2)": -5.8, "CCSD(T)": -5.8}, "spread_across_methods_in_powers_of_ten": 2.1, "in_ωB97M-V": {"set_by": "the saddle", "ΔH_kJ_per_mol": 161, "log10_of_the_prefactor_of_exp(−ΔH/RT)_per_s": 12.2}}, "300 °C": {"log10_of_the_rate_per_s": {"ωB97M-V": -2.3, "PBE0-D3(BJ)": -1.8, "r²SCAN-D4": -0.8, "ωB97M(2)": -2.5, "CCSD(T)": -2.5}, "spread_across_methods_in_powers_of_ten": 1.7, "in_ωB97M-V": {"set_by": "the saddle", "ΔH_kJ_per_mol": 160, "log10_of_the_prefactor_of_exp(−ΔH/RT)_per_s": 12.4}}, "400 °C": {"log10_of_the_rate_per_s": {"ωB97M-V": 0.0, "PBE0-D3(BJ)": 0.4, "r²SCAN-D4": 1.3, "ωB97M(2)": -0.2, "CCSD(T)": -0.2}, "spread_across_methods_in_powers_of_ten": 1.5, "in_ωB97M-V": {"set_by": "the saddle", "ΔH_kJ_per_mol": 160, "log10_of_the_prefactor_of_exp(−ΔH/RT)_per_s": 12.5}}}, "species": [{"species": "GaCl2(NHEt)", "name": "dichloro(ethylamido)gallium", "formula": "C2H6Cl2GaN", "spin": "singlet", "starts_relaxed": {"by the learned potential": 32, "by DFT, until clearly higher": 2}, "in_PBE0-D3(BJ)": {"bonds_to_the_centre": [{"ligand": "Cl", "count": 2, "distances_Å": {"Ga–Cl": 2.117}, "bond_order": 0.97, "relaxed_force_constant_N_per_m": 255, "ligand's_intrinsic_charge_e": -0.31}, {"ligand": "NHEt", "count": 1, "distances_Å": {"Ga–N": 1.782}, "bond_order": 1.02, "relaxed_force_constant_N_per_m": 403, "ligand's_intrinsic_charge_e": -0.26}], "angles_degrees": {"Cl–Ga–Cl": [119], "Cl–Ga–N": [120, 121]}, "centre's_charge_e": {"intrinsic": 0.88, "Bader": 1.63}, "dipole_moment_D": 2.86, "highest_filled_level_eV": -7.39, "orbital_gap_eV": 6.2, "zero_point_energy_kJ_per_mol": 224.1, "entropy_at_298_K_J_per_mol_K": 404, "strongest_harmonic_infrared_bands_[cm⁻¹,km/mol]": [[438, 69], [450, 90], [683, 51], [1160, 117], [3124, 59]], "atoms_Å": "Ga 0.000 0.000 0.000; Cl -1.765 0.696 0.938; Cl 0.981 1.261 -1.391; C 2.972 -2.255 0.865; C 1.874 -2.186 -0.181; N 0.632 -1.635 0.323; H 2.662 -2.866 1.717; H 3.213 -1.257 1.237; H 3.880 -2.695 0.448; H 2.205 -1.570 -1.020; H 1.690 -3.186 -0.590; H 0.187 -2.185 1.041"}}, {"species": "GaHCl2", "name": "dichlorohydridogallium", "formula": "HCl2Ga", "spin": "singlet", "starts_relaxed": {"by the learned potential": 16, "by DFT, until clearly higher": 3}, "in_PBE0-D3(BJ)": {"bonds_to_the_centre": [{"ligand": "H", "count": 1, "distances_Å": {"Ga–H": 1.528}, "bond_order": 0.89, "relaxed_force_constant_N_per_m": 253, "ligand's_intrinsic_charge_e": -0.14}, {"ligand": "Cl", "count": 2, "distances_Å": {"Ga–Cl": 2.119}, "bond_order": 1.0, "relaxed_force_constant_N_per_m": 253, "ligand's_intrinsic_charge_e": -0.31}], "angles_degrees": {"Cl–Ga–Cl": [115], "Cl–Ga–H": [122]}, "centre's_charge_e": {"intrinsic": 0.76, "Bader": 1.45}, "dipole_moment_D": 1.77, "highest_filled_level_eV": -9.17, "orbital_gap_eV": 7.42, "zero_point_energy_kJ_per_mol": 24.7, "entropy_at_298_K_J_per_mol_K": 300, "strongest_harmonic_infrared_bands_[cm⁻¹,km/mol]": [[135, 7], [412, 23], [440, 158], [607, 68], [2084, 72]], "atoms_Å": "Ga 0.000 0.000 0.000; H 0.403 -0.931 -1.143; Cl -0.056 2.107 -0.217; Cl -0.547 -0.722 1.916"}}, {"species": "HN=CHMe", "name": "ethanimine", "formula": "C2H5N", "smiles": "CC=N", "spin": "singlet"}], "run_times": ["search over shapes, conformers and spins, with the learned potential OrbMol-v2, 3 runs (4 to 12 atoms): 16 to 57 s each on 4 vCPUs (AMD EPYC, Intel Xeon).", "PBE0-D3(BJ) relaxations and vibrations, in the DFT code, 3 runs (4 to 12 atoms): 80 to 223 s each on 4 vCPUs (AMD EPYC).", "single points in four functionals, with PBE0's charges and bond orders, in the DFT code, 4 runs (4 to 12 atoms): 29 to 149 s each on 4 vCPUs (AMD EPYC).", "CCSD(T) in a triple-zeta basis, and MP2 in a quadruple-zeta one, in the DFT code, 2 runs (12 atoms): 80 to 103 s each on 16 vCPUs (AMD EPYC).", "CCSD(T) in a triple-zeta basis, and MP2 in a quadruple-zeta one, in the DFT code, 2 runs (4 to 8 atoms): 11 to 14 s each on 8 vCPUs (AMD EPYC).", "search for the saddle point, with the learned potential OrbMol-v2 (12 atoms): 190 s on 4 vCPUs (AMD EPYC).", "PBE0-D3(BJ) saddle search and vibrations, in the DFT code (12 atoms): 505 s on 4 vCPUs (AMD EPYC)."]}